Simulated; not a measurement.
{"material": "amorphous Si₆₃B₃₇ oxynitride with 12% N", "family": "silicate glasses and oxynitrides", "design": {"base": "B", "second": "Si", "second_percent": 63, "third": null, "third_percent": 0, "fourth": null, "fourth_percent": 0, "nitrogen": 12}, "nominal_atomic_percent": {"B": 13.64, "N": 7.58, "O": 55.55, "Si": 23.23}, "method": "One cell of this glass, which learned potentials quenched from the melt and DFT then relaxed. One cell's values scatter about the glass's. Springs kept the hot anions from pairing. So fast a quench leaves more disorder than a real glass has, and the composition may really crystallise or unmix. VASP then calculated the cells in r²SCAN+rVV10 at one k-point, without spin. A cell counts as relaxed if no force is over 0.15 eV/Å. A learned potential proposes how the ions follow a strain or a field, and directions in which it slides are pinned. That can leave one cell's modulus a fifth too high. The moduli are Voigt's averages, an upper bound. Neighbours are counted within 1.32 times the cation's usual distance to its three nearest anions, and their means are over the cations. The mean bond length averages each kind of bond's median. The formation energy is from the elements' crystals and molecules, whose runs had their own cutoff and k-meshes, with no correction. The electrons' responses are plain r²SCAN's. The spectrum is of independent electrons on a finer mesh, with the empty bands raised by HSE06's shift. Tauc's line is fitted where α is 30,000 to 200,000 per cm, and no gap is given where it ends well below the cells' lowest transitions. The index is at 633 nm, from ε∞ in a finite field, with that spectrum's dispersion.", "check_against_measurements": {"summary": "Against measurements on dense films and bulk glasses of oxides and oxynitrides, this method's mean error, and its root-mean-square error in a change, were: density 1% low and 5% (45 cases); Young's modulus 18% low and 21% (29 cases); index 1% high and 3% (34 cases); dielectric constant κ 3% low and 37% (76 cases); Tauc gap 13% low and 23% (31 cases, and 1 with no value). Over amorphous materials of all sorts, they were 1% high and 2% for 50 bond lengths, and 1% high and 13% for 53 coordination numbers. No formation energy or thermal conductivity was compared.", "properties": {"density": {"bar": "met", "least_change_taken_as_resolved": "12%"}, "Young's modulus": {"bar": "missed, with an error in a change of 21% (23% among films), against a bar of 11% and 64% for predicting no change", "least_change_taken_as_resolved": "26%"}, "refractive index": {"bar": "missed, with an error in a change of 4.1% among films, against a bar of 3.5% and 19% for predicting no change", "least_change_taken_as_resolved": "7%"}, "dielectric constant κ": {"bar": "missed, with an error in a change of 37% (45% among films), against a bar of 15% and 90% for predicting no change", "least_change_taken_as_resolved": "57%"}, "Tauc gap": {"bar": "missed, with an error in a change of 23%, against a bar of 9% and 39% for predicting no change", "least_change_taken_as_resolved": "26%"}, "mean bond length": {"bar": "missed, with an error in a change of 2.7% among films, against a bar of 2% and 22% for predicting no change", "least_change_taken_as_resolved": "4%"}, "mean coordination number": {"bar": "missed, with an error in a change of 13% (15% among films), against a bar of 10% and 69% for predicting no change", "least_change_taken_as_resolved": "17%"}}}, "caution": "Some of these results are doubtful; see the notes after them.", "atoms_in_the_cell": {"B": 14, "N": 8, "O": 55, "Si": 23}, "density_g_per_cm3": 2.096, "youngs_modulus_gpa": 53.06, "mean_coordination": 3.568, "mean_bond_length_angstrom": 1.56, "formation_energy_ev_per_atom": -2.539, "bulk_modulus_gpa": 36.366, "shear_modulus_gpa": 21.109, "failures": [], "structure_from_the_learned_potential": {"cubic_cell_side_angstrom": 11.197, "positions_angstrom": {"B": [[9.206, 3.203, 0.85], [1.351, 5.811, 7.114], [8.616, 1.41, 2.433], [2.355, 0.654, 3.679], [4.853, 0.478, 10.552], [8.552, 3.073, 7.898], [6.143, 6.542, 6.64], [5.424, 8.603, 5.729], [0.903, 10.405, 4.705], [4.566, 5.189, 9.092], [6.446, 1.638, 3.555], [8.508, 3.323, 3.833], [4.363, 5.151, 2.909], [8.463, 5.708, 4.291]], "N": [[5.098, 7.215, 5.991], [2.432, 5.969, 6.113], [7.816, 2.114, 3.468], [3.816, 5.516, 10.271], [6.819, 9.024, 5.915], [3.04, 8.385, 7.578], [3.373, 0.607, 2.942], [7.085, 6.11, 7.36]], "O": [[4.723, 5.312, 1.619], [6.069, 0.666, 2.645], [3.175, 11.124, 7.137], [8.7, 1.988, 1.199], [4.661, 2.133, 7.332], [8.138, 0.484, 9.557], [7.923, 4.443, 4.37], [1.843, 7.307, 9.805], [4.377, 9.454, 5.498], [8.057, 9.65, 0.109], [7.233, 2.721, 7.73], [3.275, 3.534, 5.031], [0.165, 5.062, 2.023], [3.158, 5.577, 3.431], [1.696, 9.638, 5.501], [10.507, 3.219, 0.403], [9.29, 0.273, 2.711], [8.985, 4.334, 8.089], [1.652, 5.245, 8.341], [8.439, 10.951, 7.043], [1.467, 4.768, 10.941], [8.486, 4.403, 0.964], [11.106, 8.698, 7.832], [8.511, 9.235, 3.857], [1.497, 9.838, 9.44], [4.297, 5.963, 8.014], [5.38, 4.112, 8.949], [10.305, 5.681, 10.813], [5.555, 2.064, 4.51], [1.285, 0.539, 4.423], [9.484, 2.074, 7.902], [9.418, 8.018, 6.016], [5.503, 7.508, 0.218], [5.772, 10.986, 7.44], [7.74, 5.675, 9.995], [5.265, 4.478, 3.657], [9.869, 3.367, 3.505], [0.127, 6.286, 6.789], [5.557, 4.142, 6.209], [3.807, 9.134, 10.215], [5.913, 10.813, 10.558], [7.665, 6.797, 4.512], [4.437, 0.995, 0.534], [4.653, 9.81, 1.578], [10.101, 9.185, 1.758], [10.35, 8.874, 10.384], [10.995, 9.918, 4.121], [4.188, 0.774, 9.414], [9.382, 6.887, 8.42], [7.269, 9.362, 8.735], [0.894, 4.54, 4.454], [9.794, 5.893, 3.996], [8.686, 7.225, 0.753], [3.275, 7.501, 1.012], [10.52, 11.044, 8.757]], "Si": [[2.155, 5.716, 9.83], [11.12, 9.609, 9.163], [8.246, 5.746, 8.448], [4.639, 0.22, 1.96], [0.045, 4.673, 0.456], [4.904, 3.491, 4.877], [7.348, 10.348, 10.05], [7.084, 10.068, 7.255], [10.296, 7.455, 7.24], [2.583, 8.653, 9.261], [2.44, 4.92, 4.747], [3.641, 6.893, 6.884], [9.155, 0.549, 8.29], [9.32, 8.696, 0.432], [4.458, 0.626, 7.837], [10.807, 4.715, 3.498], [3.037, 9.68, 6.422], [8.743, 5.769, 0.055], [4.34, 8.667, 0.496], [4.339, 6.343, 0.471], [8.134, 8.259, 5.077], [5.74, 3.312, 7.582], [9.725, 9.978, 3.11]]}}, "structure_relaxed_by_dft": {"cubic_cell_side_angstrom": 11.233, "positions_angstrom": {"B": [[9.255, 3.214, 0.859], [1.352, 5.843, 7.134], [8.654, 1.42, 2.461], [2.385, 0.65, 3.685], [4.883, 0.483, 10.587], [8.563, 3.074, 7.933], [6.159, 6.531, 6.659], [5.441, 8.607, 5.759], [0.914, 10.422, 4.71], [4.574, 5.204, 9.126], [6.477, 1.653, 3.567], [8.529, 3.342, 3.844], [4.379, 5.184, 2.923], [8.481, 5.731, 4.304]], "N": [[5.116, 7.217, 6.015], [2.441, 5.985, 6.135], [7.843, 2.132, 3.482], [3.832, 5.553, 10.304], [6.835, 9.036, 5.947], [3.061, 8.407, 7.611], [3.41, 0.627, 2.952], [7.106, 6.097, 7.378]], "O": [[4.746, 5.36, 1.634], [6.099, 0.674, 2.656], [3.193, 11.145, 7.167], [8.763, 1.996, 1.223], [4.682, 2.129, 7.346], [8.166, 0.471, 9.578], [7.943, 4.464, 4.388], [1.86, 7.353, 9.856], [4.387, 9.456, 5.526], [8.081, 9.667, 0.095], [7.242, 2.737, 7.743], [3.277, 3.553, 5.027], [0.151, 5.092, 2.023], [3.175, 5.612, 3.45], [1.71, 9.673, 5.522], [10.557, 3.241, 0.404], [9.314, 0.276, 2.756], [8.996, 4.332, 8.157], [1.659, 5.313, 8.375], [8.46, 10.972, 7.059], [1.476, 4.823, 10.983], [8.529, 4.417, 0.957], [11.143, 8.698, 7.873], [8.544, 9.265, 3.894], [1.501, 9.873, 9.454], [4.309, 5.979, 8.046], [5.375, 4.116, 8.968], [10.334, 5.694, 10.834], [5.576, 2.082, 4.519], [1.306, 0.516, 4.416], [9.488, 2.064, 7.917], [9.44, 8.037, 6.05], [5.524, 7.544, 0.205], [5.787, 11.013, 7.464], [7.761, 5.707, 10.033], [5.276, 4.495, 3.667], [9.896, 3.395, 3.511], [0.121, 6.305, 6.8], [5.548, 4.152, 6.225], [3.816, 9.18, 10.251], [5.942, 10.848, 10.591], [7.688, 6.827, 4.524], [4.472, 0.998, 0.539], [4.67, 9.85, 1.573], [10.106, 9.224, 1.774], [10.393, 8.91, 10.427], [11.033, 9.946, 4.134], [4.224, 0.78, 9.443], [9.403, 6.896, 8.442], [7.289, 9.388, 8.759], [0.894, 4.576, 4.454], [9.814, 5.918, 3.996], [8.732, 7.248, 0.751], [3.296, 7.532, 1.008], [10.544, 11.057, 8.766]], "Si": [[2.165, 5.761, 9.867], [11.158, 9.63, 9.19], [8.26, 5.759, 8.48], [4.672, 0.225, 1.97], [0.05, 4.702, 0.452], [4.911, 3.502, 4.884], [7.371, 10.374, 10.077], [7.099, 10.093, 7.275], [10.325, 7.466, 7.266], [2.596, 8.691, 9.289], [2.443, 4.95, 4.76], [3.659, 6.904, 6.913], [9.18, 0.533, 8.306], [9.352, 8.728, 0.433], [4.476, 0.625, 7.861], [10.837, 4.743, 3.502], [3.05, 9.7, 6.449], [8.773, 5.789, 0.053], [4.359, 8.704, 0.49], [4.362, 6.372, 0.469], [8.157, 8.283, 5.108], [5.748, 3.322, 7.599], [9.75, 10.013, 3.136]]}}, "notes_on_the_results": {"known_limit": "Over the 6 cells of amorphous Si₆₃B₃₇ oxynitride with 12% N, 5 of the 82 B atoms have only two neighbours. The learned potential's fast quench often leaves such atoms, so boron's coordination here, and the properties that depend on it, needn't be a real glass's."}, "run_times": ["melt and quench on the learned potential PET-MAD-S 1.6 (with VASP's single points, to correct its pressure), 6 runs (98 to 103 atoms): 5,316 to 6,626 s each on 4 vCPUs (AMD EPYC).", "r²SCAN+rVV10 relaxation in VASP, 6 runs (98 to 103 atoms): 258 to 943 s each on 16 vCPUs (AMD EPYC, Intel Xeon).", "r²SCAN response to a field in VASP, 4 runs (98 to 103 atoms): 578 to 1,351 s each on 16 vCPUs (AMD EPYC, Intel Xeon).", "r²SCAN+rVV10 force constants in VASP, 4 runs (98 to 103 atoms): 548 to 844 s each on 16 vCPUs (AMD EPYC).", "r²SCAN+rVV10 elastic constants in VASP, 6 runs (98 to 103 atoms): 566 to 1,457 s each on 16 vCPUs (AMD EPYC, Intel Xeon).", "HSE06 levels in VASP, 4 runs (98 to 103 atoms): 143 to 188 s each on 16 vCPUs (AMD EPYC).", "r²SCAN optical spectrum in VASP, 4 runs (98 to 103 atoms): 466 to 662 s each on 16 vCPUs (AMD EPYC).", "r²SCAN response to a field in VASP (again, by damped steps, as the Born charges had missed their sum rule), 2 runs (98 to 103 atoms): 1,045 to 1,869 s each on 16 vCPUs (AMD EPYC, Intel Xeon)."]}